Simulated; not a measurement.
{"material": "amorphous Ge₇Se₆₂Te₃₁", "family": "infrared chalcogenide glasses", "design": {"base": "Se", "second": "Te", "second_percent": 31, "third": "Ge", "third_percent": 7, "fourth": null, "fourth_percent": 0}, "nominal_atomic_percent": {"Ge": 7.0, "Se": 62.0, "Te": 31.0}, "method": "One cell of this glass. A learned potential (a NEP) made a melt of about 100 atoms at 1400 K. The DFT code then cooled it on r²SCAN+rVV10's own forces, from 1200 to 300 K at 14 K/ps under 0.3 GPa, at Γ, with large-core PAW datasets, a cutoff of 300 eV, a smearing of 0.15 eV, steps of 10 fs and a loose convergence of the electrons. It then relaxed the atoms and the volume at 0 K, with its usual datasets. One cell's values scatter about the glass's. The load was chosen to bring six trial glasses near their measured densities when a learned potential cooled them. So fast a quench leaves more disorder than a real glass has, and the composition may really crystallise or unmix. The DFT code calculated the cells in r²SCAN+rVV10 at Γ, without spin. A cell counts as relaxed if no force is over 0.15 eV/Å. A learned potential proposes how the ions follow a strain or a field, and directions in which it slides are pinned. That can leave one cell's modulus a fifth too high. The moduli are Voigt's averages, an upper bound. Neighbours are counted within 0.4 Å of the sum of their covalent radii but not across four-membered rings, and their means are over the atoms. The mean bond length averages each kind of bond's median. The formation energy is from the elements' crystals, in the same build and at the same cutoff but on their own k-meshes, with no correction. The electrons' responses are plain r²SCAN's. ε∞ and the Born charges are by perturbation theory, on a shifted 2×2×2 mesh. The spectrum is the DFT code's, of independent electrons on a 2×2×2 mesh, with the empty bands raised by HSE06's shift. Tauc's line is fitted where α is 100,000 to 400,000 per cm. The index is at 1550 nm, from that spectrum alone. The index leaves out the defects' absorption, below the Tauc gap or under 0.25 eV in r²SCAN. From that cut up to the foot of the range of Tauc's fit, or to 0.2 eV above the cut if that is higher, ε₂ is capped by a curve of Tauc's form, (1 − cut/E)², which is scaled to meet the spectrum there, so that ε₂ falls to zero with no step. That shape is a choice. The cut, and the share of ε₂ that the cap keeps, are the whole glass's. A nearly gapless cell's index can be a fifth from the others'. In plain r²SCAN this cell's gap is 1.14 eV at Γ, but 1.00 eV on the spectrum's mesh, so a gap at Γ overstates its band gap.", "check_against_measurements": "None of these values has been checked against measurements.", "atoms_in_the_cell": {"Ge": 7, "Se": 62, "Te": 31}, "density_g_per_cm3": 4.632, "youngs_modulus_gpa": null, "mean_coordination": 2.16, "mean_bond_length_angstrom": 2.486, "formation_energy_ev_per_atom": 0.023, "static_dielectric_constant": 11.555, "refractive_index": 2.935, "tauc_gap_ev": 1.292, "bulk_modulus_gpa": null, "shear_modulus_gpa": null, "electronic_dielectric_constant": 8.609, "hse06_gap_between_levels_at_gamma_ev": 1.587, "failures": [], "structure_relaxed_by_dft": {"cubic_cell_side_angstrom": 14.971, "positions_angstrom": {"Ge": [[7.781, 11.682, 8.693], [1.083, 8.342, 1.477], [5.442, 7.26, 9.936], [6.087, 4.019, 1.024], [3.445, 2.534, 1.113], [7.999, 14.589, 7.898], [9.722, 6.507, 1.822]], "Se": [[2.398, 1.248, 14.364], [11.005, 8.421, 8.538], [3.044, 10.236, 5.315], [6.887, 0.375, 5.88], [11.478, 0.511, 6.16], [9.303, 2.507, 1.391], [2.08, 14.793, 5.694], [13.381, 12.937, 7.248], [1.524, 3.319, 11.301], [5.647, 1.72, 1.502], [13.364, 8.534, 5.801], [5.29, 9.496, 10.826], [8.75, 1.815, 3.579], [14.211, 2.656, 0.582], [8.761, 5.535, 6.038], [14.635, 0.678, 9.4], [6.8, 4.559, 3.225], [5.221, 5.618, 6.764], [4.767, 13.414, 3.48], [0.049, 12.994, 14.447], [9.38, 14.413, 0.173], [0.633, 4.126, 1.816], [1.117, 6.954, 11.989], [6.17, 10.635, 7.264], [3.836, 0.441, 4.213], [12.099, 5.62, 7.655], [10.786, 4.322, 1.752], [14.435, 14.562, 3.016], [3.904, 4.768, 0.424], [2.711, 7.169, 2.835], [11.655, 12.526, 12.409], [10.99, 10.457, 9.731], [13.013, 13.965, 9.355], [3.961, 7.184, 8.057], [9.424, 12.728, 7.353], [1.904, 9.473, 14.531], [7.695, 6.727, 3.106], [10.634, 1.827, 12.491], [8.153, 10.013, 3.939], [0.494, 4.834, 12.763], [9.499, 7.539, 14.679], [7.003, 13.44, 4.564], [2.893, 7.696, 13.359], [1.956, 2.522, 2.969], [1.443, 10.026, 10.769], [11.058, 9.066, 6.309], [7.634, 4.301, 14.188], [0.455, 12.166, 10.652], [11.333, 7.822, 3.003], [5.999, 10.369, 2.988], [0.062, 10.081, 2.751], [7.741, 7.374, 9.281], [6.648, 13.581, 9.599], [14.288, 6.949, 0.654], [5.03, 5.63, 11.586], [11.816, 7.246, 11.639], [12.368, 3.376, 12.131], [5.943, 14.289, 13.638], [13.642, 2.564, 8.405], [12.96, 8.916, 12.852], [8.78, 10.466, 10.488], [0.335, 11.577, 7.218]], "Te": [[1.493, 13.608, 12.426], [8.141, 4.953, 8.476], [1.869, 8.038, 5.089], [13.311, 6.222, 2.896], [7.003, 10.436, 13.936], [4.926, 12.006, 13.012], [12.009, 11.363, 1.701], [3.366, 13.657, 7.55], [3.467, 10.257, 9.217], [8.352, 13.873, 12.89], [11.047, 4.253, 5.801], [10.746, 4.665, 9.669], [13.541, 2.091, 5.891], [7.595, 8.844, 6.181], [11.232, 5.519, 13.468], [3.598, 2.367, 12.432], [14.61, 9.222, 7.886], [4.308, 3.272, 6.794], [12.776, 14.099, 14.068], [3.295, 0.482, 9.632], [5.846, 8.924, 0.91], [5.455, 2.09, 9.037], [9.432, 12.341, 1.728], [12.971, 12.704, 3.947], [6.939, 6.551, 13.242], [9.484, 1.697, 8.599], [2.119, 11.496, 3.171], [10.978, 10.339, 13.642], [8.542, 2.47, 11.112], [10.381, 14.748, 3.961], [12.73, 1.458, 2.263]]}}, "notes_on_the_results": {"why_null": "Values of youngs_modulus_gpa, bulk_modulus_gpa and shear_modulus_gpa that aren't known to be sound are left out."}, "run_times": ["melt and quench on a learned NEP in LAMMPS, and an anneal on PET-MAD-S 1.6, of which only 4 hot melts are used here, 6 runs (100 atoms): 1,064 to 1,256 s each on 4 vCPUs (AMD EPYC).", "r²SCAN+rVV10 dynamics in the DFT code, for one of a quench's four stages, 16 runs (100 atoms): 177 to 236 s each on one H100.", "r²SCAN+rVV10 relaxation, 4 runs (100 atoms): 186 to 434 s each on 8 vCPUs (Intel Xeon).", "r²SCAN optical spectrum and HSE06 levels in the DFT code, 4 runs (100 atoms): 143 to 198 s each on 16 vCPUs (AMD EPYC, Intel Xeon).", "r²SCAN+rVV10 elastic constants in the DFT code, with the ions' moves proposed by the learned potential PET-MAD-S 1.6, 4 runs (100 atoms): 246 to 490 s each on 16 vCPUs (AMD EPYC, Intel Xeon).", "r²SCAN response to a field in the DFT code, 4 runs (100 atoms): 22 to 32 s each on one H100.", "r²SCAN+rVV10 force constants in the DFT code, along moves proposed by the learned potential PET-MAD-S 1.6, 4 runs (100 atoms): 143 to 357 s each on 16 vCPUs (AMD EPYC, Intel Xeon)."]}